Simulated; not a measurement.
{"formula": "Ti2NbV", "space_group": "F-43m", "property": "magnetic ordering temperature, exchange couplings and magnons", "method": {"name": "r²SCAN linear response, with a classical Monte Carlo", "program": "The DFT code and UppASD 6.0.2"}, "notes": ["The spins are turned slightly, with all the electrons free to relax, and the energy is mapped on E = −Σ J e·e over pairs of unit vectors, so a positive J favours parallel spins.", "The Curie–Weiss temperature is much rougher than an ordering temperature, and can have the wrong sign where couplings compete.", "A coupling's neighbours are the number of such pairs that an atom of its first site has, on average.", "An element's sites are numbered as they come in the structure.", "The remaining notes are on the crystal's structure and ground state.", "r²SCAN can give a metal moments that are too large, or that the real one lacks, and can choose the wrong order."], "caution": "Some of these results are doubtful; see the notes after them.", "structure": {"cell": {"a": 6.488}, "sites": [["Ti", "4a", 0, 0, 0], ["Ti", "4c", 0.25, 0.25, 0.25], ["Nb", "4b", 0.5, 0.5, 0.5], ["V", "4d", 0.75, 0.75, 0.75]], "relaxed_in": "r²SCAN", "starting_structure": "a calculated one from the Open Quantum Materials Database"}, "values": {"curie_temperature_K": 1030, "mean_field_temperature_K": 1380, "curie_weiss_temperature_K": 1190, "model_keeps_the_order": true, "magnon_bandwidth_meV": 299, "mean_spins_with_what_they_induce_μB": {"Ti2": 3.21, "V": 2.96}, "chief_couplings": [{"pair": "Ti2–V", "distance_Å": 3.24, "neighbours": 6, "spins": "opposed", "J_meV": -42.1}, {"pair": "Ti2–V", "distance_Å": 5.62, "neighbours": 4, "spins": "opposed", "J_meV": 12.9}, {"pair": "Ti2–V", "distance_Å": 5.62, "neighbours": 4, "spins": "opposed", "J_meV": 6.4}, {"pair": "Ti2–V", "distance_Å": 7.25, "neighbours": 24, "spins": "opposed", "J_meV": 3.5}, {"pair": "Ti2–Ti2", "distance_Å": 4.59, "neighbours": 12, "spins": "parallel", "J_meV": 17.1}, {"pair": "V–V", "distance_Å": 4.59, "neighbours": 12, "spins": "parallel", "J_meV": 16.8}, {"pair": "V–V", "distance_Å": 6.49, "neighbours": 6, "spins": "parallel", "J_meV": -6.1}, {"pair": "V–V", "distance_Å": 7.95, "neighbours": 24, "spins": "parallel", "J_meV": 3.9}]}, "ground_state": {"method": "r²SCAN", "program": "dft", "energy_above_hull_meV_per_atom": 26, "magnetic_order": "ferrimagnetic"}, "notes_on_the_results": {"notes": ["In this calculation it is a metal. The moments on Ti1 (0.49 μB) and Nb (0.41 μB) count as induced, and not as spins. Induced moments are by Hirshfeld's partitioning.", "All of one atom's couplings add up to: Ti2 +348, V +363 meV. In such a sum each counts as positive where it favours this order. The model fades them out between 12 and 24 Å, and each sum is of the faded ones, though the chief couplings are given whole. In the model, parallel spins lie 24 meV per spin above this order, with the structure held.", "In the model this order is stable against every small turn, so no spiral, canting or other order lies lower.", "Couplings that oppose this order cancel 41% of those that favour it. The Monte Carlo's figure is sensitive to errors in that share. In a ferrimagnet the Curie–Weiss temperature describes only the susceptibility far above the transition, and says little about the transition itself.", "The magnons are from linear spin-wave theory without anisotropy, and the long waves' energy doesn't go as the square of their wavevector, so no stiffness is given for them. The higher magnons would be broadened by the electrons' spin flips.", "The response is on a k-mesh of 1,331 points, with a smearing of 0.1 eV.", "A metal's distant couplings converge slowly. In our test on 142 metals of up to 16 atoms, by the force theorem, a k-mesh 1.5 times as fine, with the couplings faded out by 36 Å, changed the mean-field temperature by a median 1%. It changed those stiffnesses and magnon speeds that we would give as values by a median 3%, and one in ten by over 14%, and it reversed the order's stability against small turns in 9 of the metals."]}, "run_times": {"this_property": ["r²SCAN single point (4 atoms, 6×6×6 k-mesh, spin-polarised, light settings): 3 s on 4 vCPUs (AMD EPYC).", "r²SCAN single point with exchange couplings (4 atoms, 11×11×11 k-mesh, spin-polarised): 12 min on 8 vCPUs (Intel Xeon).", "UppASD, classical Heisenberg Monte Carlo temperature scan with the model's ground state and spin waves (2 spins and 1,742 couplings per cell, supercells of some thousands of spins): 12 min on 4 vCPUs (AMD EPYC).", "Together these used 2.4 vCPU-hours."]}}